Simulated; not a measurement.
{"formula": "EuRu4Sb12", "space_group": "Im-3", "property": "a calculation that gave no result", "of": "relaxed structure and ground state", "method": {"name": "r²SCAN", "program": "VASP 6.6.1", "in_general": "The crystal is relaxed with density functional theory in VASP, a plane-wave PAW code, using r²SCAN, a meta-GGA functional, with spin. DFT starts from a learned potential's guess (PET-MAD or PET-OMat) where that lies near the starting structure, and from the starting structure too where the guess goes far. A few collinear magnetic orders are tried wherever a moment survives, and the relaxation keeps the starting symmetry unless such an order lowers it. All this is at 0 K, for perfectly ordered crystals, without zero-point energy, spin–orbit coupling, a Hubbard U or long-range dispersion forces. VASP gives the energies, forces and stresses, and our own optimiser moves the atoms and the cell, with the stress corrected for the finite cutoff."}, "notes": ["Its times may leave out other runs that it had begun."], "structure": {"relaxed_in": null, "starting_structure": "a calculated one from the Materials Project", "before_relaxation": {"space_group": "Im-3", "cell": {"a": 9.341}, "sites": [["Eu", "2a", 0, 0, 0], ["Ru", "8c", 0.25, 0.25, 0.25], ["Sb", "24g", 0, 0.1584, 0.3419]]}}, "notes_on_the_results": {"notes": ["The electrons did not reach self-consistency."]}, "run_times": {"this_calculation": ["VASP, r²SCAN single point, 2 runs (17 atoms, spin-polarised, light settings): 25 min (3×3×3 k-mesh) and 45 min (4×4×4 k-mesh) on 4 vCPUs.", "VASP, r²SCAN single point, 5 runs (spin-polarised): from 37 min (17 atoms, 5×5×5 k-mesh) to 5.4 h (34 atoms, 32 k-points, light settings) on 16 vCPUs, summing to 14 h.", "The learned potential PET-OMat, finite-difference Hessian to precondition DFT's relaxation (17 atoms): 11 s on 4 vCPUs (AMD EPYC).", "VASP, r²SCAN relaxation (17 atoms, 4×4×4 k-mesh, spin-polarised, 2 steps): 34 min on 16 vCPUs (AMD EPYC).", "VASP, r²SCAN single point with band energies, with its SCF unconverged, 2 runs (17 atoms, 108 k-points, spin-polarised): 83 min to 2.7 h each on 16 vCPUs (AMD EPYC).", "VASP, check of an input that wasn't run, unfinished: 2 s on 16 vCPUs (AMD EPYC).", "Together these used 304 vCPU-hours."]}}